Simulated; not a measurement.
{"formula": "La3SnGe", "space_group": "Fmmm", "property": "Mössbauer parameters", "of": {"nucleus": "119Sn"}, "method": {"name": "r²SCAN", "program": "dft", "known_error": "In our tests its isomer shifts missed 27 measured ones by 0.12 mm/s on average, and its splittings were typically a quarter off, and too large for tin(II)."}, "notes": ["The parameters are for atoms at rest. Velocities are for the γ ray of 23.87 keV. The splitting has the sign of eQVzz, for the excited level's tabulated quadrupole moment Q of −132 mb (Stone, IAEA, INDC(NDS)-0833, 2021).", "The hyperfine field rests on the calculated magnetic order, leaves out its orbital and dipolar parts, and isn't given as a value. At Sb in Pd₂MnSb it was 15% too large (Phys. Rev. C 13, OSTI 7362589).", "The isomer shift is against CaSnO₃ or SnO₂, from the density at the nucleus by a straight line that is fitted to the measured shifts of 27 sites. How well it ranks similar crystals hasn't been tested.", "Spin–orbit coupling is left out, which can move the gradients at and beside Sn. In our tests it moved some heavy elements' by next to nothing, and Bi's in Bi₂Se₃ by over half.", "The gradients are those of the magnetic state, whose order, uneven filling of the orbitals or slight distortion can give a site a gradient or an asymmetry that the structure's symmetry forbids."], "caution": "The crystal's structure or ground state is in some doubt; see the notes after the results.", "values": {"sites": {"Sn": {"isomer_shift_mm_per_s": 1.85, "quadrupole_splitting_mm_per_s": -0.93, "Vzz_1e21_V_per_m2": 10.6, "asymmetry": 0.62, "Vzz_axis": "along a (towards a neighbouring Sn)", "contact_hyperfine_field_T": null}}}, "structure": {"cell": {"a": 7.55, "b": 9.754, "c": 16.432}, "sites": [["La", "8i", 0, 0, 0.1944], ["La", "16m", 0, 0.1935, 0.398], ["Sn", "8g", 0.1947, 0, 0], ["Ge", "8f", 0.25, 0.25, 0.25]], "relaxed_in": "r²SCAN", "starting_structure": "a calculated one from the Alexandria database"}, "ground_state": {"method": "r²SCAN", "program": "dft", "energy_above_hull_meV_per_atom": 105, "magnetic_order": "antiferromagnetic"}, "notes_on_the_results": {"notes": ["At Sn the calculation gives a contact hyperfine field of zero.", "By Löwdin's projections, Sn's valence shell holds 1.38 s and 3.01 p electrons, of which the p orbital along the axis of Vzz holds 0.87 electrons, and the two across it 1.07 each on average. These counts move charge from anions to cations, so they compare only between sites with like neighbours, and to about 0.03 electron. In our tests such counts followed large changes of a gradient, but not always those of about 10%. In a few test crystals an s electron was worth about +3.6 mm/s of shift, and a p electron −0.4.", "The remaining notes are on the crystal's structure and ground state.", "Only some starts reach its moments, and DFT often gives such a metal moments that the real one lacks, so this one's may not be real."]}, "run_times": {"this_property": ["r²SCAN single point with electric field gradients, 2 runs (10 atoms, spin-polarised): 2.6 min (720 k-points) and 5.7 min (1,440 k-points) on 16 vCPUs (Intel Xeon).", "r²SCAN single point (10 atoms, 297 k-points, spin-polarised): 91 s on 16 vCPUs (Intel Xeon).", "Together these used 2.6 vCPU-hours."]}}